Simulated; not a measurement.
{"formula": "Cs4EuBr6", "space_group": "R-3c", "property": "refractive index and optical absorption", "method": {"name": "r²SCAN+rVV10 by independent particles, moved to HSE06's gap, without excitons, local fields, phonons or spin–orbit coupling", "program": "dft", "known_error": "We have no test on magnets, and in our tests on 54 other crystals with direct gaps over 1.2 eV, it missed the refractive index measured below the gap by 3% on average."}, "notes": ["The onsets share the error of HSE06's gap. In our tests on three rock-salt chalcogenides of divalent europium, HSE06's gap was 1 to 1.5 eV narrower than the measured one, and we have no test on its other compounds.", "The remaining notes are on the crystal's structure and ground state.", "r²SCAN can make the volume of a compound of divalent Eu 5% too small.", "r²SCAN puts europium's filled 4f states too high, so the real gap may be much wider than r²SCAN's.", "r²SCAN+rVV10 can choose the wrong magnetic order, or give one to a crystal that really has none."], "caution": "Some of these results are doubtful; see the notes after them.", "values": {"refractive_index_at_long_wavelengths": 1.64, "electronic_permittivity": 2.68, "refractive_index_at_589_nm": 1.66, "refractive_index_at_589_nm_by_polarisation": {"across c": 1.66, "along c": 1.67}, "birefringence_at_long_wavelengths": 0.01, "birefringence_at_589_nm": 0.012, "abbe_number": 36, "onset_of_direct_absorption_at_1_per_μm_eV": 3.66, "onset_above_band_gap_eV": 0.48, "onset_of_direct_absorption_at_10_per_μm_eV": 7.61, "direct_absorption_at_589_nm_per_μm": 0, "efficiency_of_an_ideal_solar_cell_0.5_μm_thick_by_direct_absorption_percent": 0.9}, "structure": {"cell": {"a": 13.605, "c": 17.289}, "sites": [["Cs", "6a", 0, 0, 0.25], ["Cs", "18e", 0.3735, 0, 0.25], ["Eu", "6b", 0, 0, 0], ["Br", "36f", 0.0279, 0.1925, 0.3989]], "relaxed_in": "r²SCAN+rVV10", "starting_structure": "a guess, made by putting other elements into another crystal's structure, and relaxing or resizing it with learned potentials"}, "ground_state": {"method": "r²SCAN+rVV10", "program": "dft", "energy_above_hull_meV_per_atom": 9, "magnetic_order": "ferromagnetic", "kind_of_order_is_decided_in_this_method": false}, "notes_on_the_results": {"notes": ["Every transition is moved up by 2.03 eV, which makes the least direct gap 3.18 eV, as in HSE06. That is also its band gap.", "The transition across r²SCAN+rVV10's least direct gap, at Γ, is weak: its Kane energy 2|p|²/m is 0.05 eV, as a mean over polarisations (0.04 across c and 0.08 along c). That is summed over the 14 transitions within about 0.03 eV of the lowest. No transition at that point up to 3.0 eV higher has a mean Kane energy of 1 eV.", "Direct absorption that is under 1 per μm, but can still matter in a thick piece, begins at the least direct gap of 3.18 eV.", "Some polarisation reaches 1 per μm at 3.62 eV, and at 3.71 eV all of them do, a spread of 0.09 eV. By axis, it is first reached at 3.71 eV across c and 3.62 eV along c.", "Up to 10 eV, the mean ε₂, smoothed by 0.1 eV, has peaks of 0.46 at 4.2 eV, 0.18 at 6.3 eV and 4.1 at 9.8 eV.", "Sunlight (AM1.5G) offers 1.1 mA/cm² above the band gap of 3.18 eV, of which a film 500 nm thick on a mirror, with no reflection at its front, absorbs 0.4. With only the radiative loss of a perfect absorber with that gap, a film's efficiency would be 0.9%. That is as uncertain as the absorption near the edge.", "The shift exceeds the gap that it corrects, so the strength of the absorption near the edge is uncertain. Where that absorption is strong, the index is uncertain too, even at long wavelengths. In a magnet one shift for all transitions is crude, and those within an ion's own shell, which colour many such crystals, are missing. r²SCAN+rVV10 misplaces the f levels of Eu, so the transitions from or to them are unreliable.", "The remaining notes are on the crystal's structure and ground state.", "The magnetic order is undecided, since the lowest states are too close to rank with confidence. The spins lie 8.4 Å or more apart and hardly couple, so they would be paramagnetic at all but the lowest temperatures."]}, "run_times": {"this_property": ["HSE06 single point with band energies (22 atoms, 2×2×2 k-mesh, bands at 1 k-point, spin-polarised): 54 s on 32 vCPUs (Intel Xeon).", "r²SCAN+rVV10 single point with independent-particle optics (22 atoms, 4×4×4 k-mesh, 279 bands, k·p interpolation between the k-points, spin-polarised): 2.1 min on 16 vCPUs (Intel Xeon).", "r²SCAN+rVV10 single point with independent-particle optics (22 atoms, 4×4×4 k-mesh, 1 k-point for the optics, 64 empty bands, spin-polarised): 1.8 min on 16 vCPUs (Intel Xeon).", "Together these used 91 vCPU-minutes."]}}